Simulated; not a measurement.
{"film": "amorphous In–Zn oxide (In:Zn = 1:1)", "defect": "an oxygen vacancy", "method": "Plane-wave PAW DFT in VASP 6.6.1, with the potentials In_d, Ga_d_GW, Zn, O and H, at 450 eV, in a periodic amorphous cell of about 72 metal atoms, made self-consistent at the one k-point (¼, ¼, ¼). Each run begins with a rough one in PBEsol, which in a charged cell gives a BRMIX warning, as it starts from neutral atoms. Every run is a single point at a structure that r²SCAN relaxed in our DFT code, in a cell that a learned potential had quenched. A defect's structure is a minimum from a search about one site. It needn't be the lowest there, nor its charge the stable one. The cell has one defect for about 100 O, and a uniform background cancels any charge. Its O are matched to the perfect film's by the least movement, which also names any vacant site, and a distance from the defect is from the nearest of that site and its H. r²SCAN and LAK are meta-GGAs, and HSE06 is a screened hybrid. A hyperfine coupling, as ESR or ENDOR sees it, is between the cell's one unpaired electron and a nucleus, with the atoms at rest, scalar relativity and no spin–orbit coupling. It has an isotropic (Fermi contact) part and a dipolar one, and its principal values include both. The core's polarisation is included for O, and left out for the metals. The nuclear g-factors are 5.586 for ¹H, −0.758 for ¹⁷O, 1.231 for ¹¹⁵In, 1.344 for ⁶⁹Ga and 0.350 for ⁶⁷Zn, from PySCF's table. An atom's spin is that within its own sphere, so the atoms' spins add up to less than one, and H's small sphere holds only about 37% of a neutral H atom's. The spread is the share of the atoms over which the spin lies, by the participation ratio of their spins' sizes. The pattern's standard deviation is that in field of all the ESR lines together, resolved splittings included, from the couplings of all the cell's In, Ga and H, taken as those isotopes, over all directions, at a g of 2 and in a much greater field. It isn't one line's width, and where one nucleus gives most of it, ESR may see separate lines. In, Ga and Zn count as bonded to O within 2.65, 2.35 and 2.5 Å, and to H within 2.45, 2.2 and 2.25, and H to O within 1.3.", "film's_making": "The film is modelled by 7 cubic, periodic and stoichiometric cells of 162 atoms, with no surface and no hydrogen of their own. A learned potential cooled each from a melt, at 10 K/ps from 1,900 to 700 K, at no pressure. 5 more of this film's cells were dropped for beginning to crystallise. r²SCAN relaxed the cells to zero pressure, though a cube keeps a shear stress of about 1 GPa, and aged them: it put a vacancy (neutral, and +2) or a proton at each O, or a hydride beside each metal atom, relaxed, undid that and relaxed again, and kept any form that was over 0.04 eV lower with no O–O or metal–metal bond. A wider search can still find lower ones. A sputtered or ALD film isn't made so, and its structure may differ.", "known_errors": "Such a form is almost never the stable one, and many sites have none. Of about 2,100, 99% lay over the mean of the two neighbouring charges in HSE06, and a neutral H atom by 1.7 to 3.2 eV. In eight small radicals in r²SCAN, each element's largest principal values were on average within 3% of those of PySCF with all electrons. In another, whose spin lies in a p orbital of O, r²SCAN's isotropic part there was 50% too large, and HSE06's 4%. At a Zn with spin in its d shell, the core's term that is left out can exceed the isotropic coupling. In six defects' cells in r²SCAN, four k-points moved the largest isotropic coupling by at most 3%, though in three the gap closed, so a larger cell, which wasn't tried, might not hold the electron so. LAK's and HSE06's values are at r²SCAN's structure, and would differ at their own. No second code has repeated a film.", "lab_check": "Against the largest principal values at ten nuclei, of interstitial Zn in ZnSe, H in CaF₂, muonium in MgO and the radicals ZnH, GaO and InO, HSE06's median miss was 5%, with eight within 30%, which passes our bars of 15% and three quarters. r²SCAN's was 5%, and LAK's 6%. But the only Ga and In among them, in GaO and InO, were 46 and 68% too small in HSE06, 30 and 44% in r²SCAN, and 10 and 12% in LAK. We found no measured coupling of a vacancy, or in a film.", "series": "Hyperfine couplings: oxygen vacancies in amorphous In–Zn oxide (In:Zn = 1:1)", "cell": {"name": "cell 5, site 127, from a later search", "atoms_with_no_defect": "In36 Zn36 O90", "side_Å": 12.79, "film's_density_g/cm³": 6.32}, "charge": "+1", "metals_about_the_vacant_site_in_the_perfect_film": "InZn2", "atoms_within_4_Å_of_the_defect_or_described_below,_by_their_numbers_in_this_cell,_xyz_in_Å": "the vacant site: 0.00 0.00 0.00; Zn 51: -0.67 1.14 -1.10; Zn 55: 0.43 -1.43 -1.19; In 12: 1.13 0.68 2.05; O 98: 0.46 -1.24 2.24; O 149: 2.10 -1.80 -0.15; O 124: 0.70 2.62 -0.98; O 110: -0.47 -2.93 -0.26; O 132: -2.50 -1.31 1.41; O 151: -0.12 2.27 2.20; O 76: 2.77 1.19 0.96; O 152: -0.61 1.21 -3.05; In 32: 0.98 -3.01 1.34; O 81: -2.43 2.17 -1.19; Zn 49: 3.48 -0.53 0.46; O 100: 0.58 -1.74 -3.06; Zn 40: 2.50 2.75 -0.13; In 3: -1.37 -1.49 3.18; Zn 56: 0.89 2.45 -2.98; In 28: -1.95 3.07 -3.17; In 14: 0.75 -3.70 -3.84", "about_this_form": ["In r²SCAN this form's highest filled level lies over the conduction edge or within 0.6 eV of it, so in a larger cell the band may take its electrons."], "electrons": "one more than O²⁻, OH⁻, H⁻ and H₂ need", "spin's_spread": {"r²SCAN": 0.054, "LAK": 0.053, "HSE06": 0.042}, "atom_with_the_most_spin_in_its_sphere": {"r²SCAN": "Zn 51", "LAK": "Zn 51", "HSE06": "Zn 51"}, "nuclei,_which_are_any_H_and_the_atoms_with_the_most_spin_or_contact_density": [{"nucleus": "⁶⁷Zn of atom 51", "neighbours": "O at 1.96, 2.02 and 2.04 Å; nearest metal Zn at 2.78 Å", "from_the_defect_Å": 1.72, "in_the_perfect_film": "O at 1.84, 1.98, 1.99 and 2.06 Å; nearest metal Zn at 2.80 Å", "moved_from_there_Å": 0.18, "spin_in_s,_p_and_d": {"r²SCAN": "0.083 0.065 -0.005", "LAK": "0.088 0.068 -0.008", "HSE06": "0.090 0.066 -0.003"}, "isotropic_coupling_MHz": {"r²SCAN": 375, "LAK": 381, "HSE06": 394}, "principal_values_MHz": {"r²SCAN": [365, 365, 396], "LAK": [370, 370, 403], "HSE06": [383, 384, 416]}}, {"nucleus": "⁶⁷Zn of atom 55", "neighbours": "O at 1.90, 1.98 and 2.00 Å; nearest metal Zn at 2.80 Å", "from_the_defect_Å": 1.91, "in_the_perfect_film": "O at 1.90, 1.91, 2.03 and 2.06 Å; nearest metal Zn at 3.01 Å", "moved_from_there_Å": 0.09, "spin_in_s,_p_and_d": {"r²SCAN": "0.036 0.044 0.009", "LAK": "0.036 0.045 0.009", "HSE06": "0.042 0.047 0.007"}, "isotropic_coupling_MHz": {"r²SCAN": 162, "LAK": 154, "HSE06": 180}, "principal_values_MHz": {"r²SCAN": [152, 155, 179], "LAK": [143, 147, 173], "HSE06": [170, 173, 198]}}, {"nucleus": "¹⁷O of atom 152", "neighbours_(and_how_many_O_each_metal_has)": "Zn at 1.93 Å (4 O), Zn at 1.95 Å (4 O), Zn at 1.96 Å (3 O), In at 2.29 Å (6 O)", "from_the_defect_Å": 3.34, "in_the_perfect_film": "Zn at 1.93 Å (4 O), Zn at 1.95 Å (4 O), Zn at 1.98 Å (4 O), In at 2.29 Å (6 O)", "moved_from_there_Å": 0.05, "spin_in_s,_p_and_d": {"r²SCAN": "0.004 0.048 0.000", "LAK": "0.004 0.051 0.000", "HSE06": "0.004 0.045 0.000"}, "isotropic_coupling_MHz": {"r²SCAN": -34.8, "LAK": -36.9, "HSE06": -36.3}, "principal_values_MHz": {"r²SCAN": [-25.3, -25.5, -53.6], "LAK": [-27.6, -27.8, -55.3], "HSE06": [-26.9, -27.2, -54.7]}}, {"nucleus": "¹⁷O of atom 124", "neighbours_(and_how_many_O_each_metal_has)": "Zn at 1.99 Å (4 O), Zn at 2.01 Å (4 O), Zn at 2.02 Å (3 O), In at 2.16 Å (6 O)", "from_the_defect_Å": 2.89, "in_the_perfect_film": "Zn at 1.93 Å (4 O), Zn at 1.99 Å (4 O), Zn at 2.06 Å (4 O), In at 2.11 Å (6 O)", "moved_from_there_Å": 0.15, "spin_in_s,_p_and_d": {"r²SCAN": "0.003 0.030 0.000", "LAK": "0.004 0.034 0.000", "HSE06": "0.004 0.028 0.000"}, "isotropic_coupling_MHz": {"r²SCAN": -29.6, "LAK": -31.5, "HSE06": -31.8}, "principal_values_MHz": {"r²SCAN": [-23.5, -23.6, -41.6], "LAK": [-25.1, -25.3, -44.1], "HSE06": [-25.9, -26.1, -43.3]}}, {"nucleus": "¹¹⁵In of atom 14", "neighbours": "O at 2.11, 2.13, 2.18, 2.22, 2.25 and 2.33 Å; nearest metal Zn at 2.98 Å", "from_the_defect_Å": 5.38, "in_the_perfect_film": "O at 2.11, 2.13, 2.18, 2.21, 2.25 and 2.34 Å; nearest metal Zn at 2.95 Å", "moved_from_there_Å": 0.03, "spin_in_s,_p_and_d": {"r²SCAN": "0.003 0.002 0.001", "LAK": "0.003 0.002 0.001", "HSE06": "0.003 0.002 0.001"}, "isotropic_coupling_MHz": {"r²SCAN": 85.1, "LAK": 70.5, "HSE06": 76.8}, "principal_values_MHz": {"r²SCAN": [82.8, 83.0, 89.5], "LAK": [68.0, 68.3, 75.1], "HSE06": [74.5, 74.8, 81.2]}}, {"nucleus": "¹¹⁵In of atom 28", "neighbours": "O at 2.14, 2.22, 2.23, 2.24, 2.26 and 2.29 Å; nearest metal Zn at 2.91 Å", "from_the_defect_Å": 4.82, "in_the_perfect_film": "O at 2.13, 2.21, 2.22, 2.24, 2.28 and 2.29 Å; nearest metal Zn at 2.93 Å", "moved_from_there_Å": 0.04, "spin_in_s,_p_and_d": {"r²SCAN": "0.004 0.000 0.000", "LAK": "0.003 0.000 0.000", "HSE06": "0.004 0.000 0.000"}, "isotropic_coupling_MHz": {"r²SCAN": 113, "LAK": 87, "HSE06": 101}, "principal_values_MHz": {"r²SCAN": [112, 112, 115], "LAK": [87, 87, 89], "HSE06": [100, 100, 103]}}], "ESR_pattern's_standard_deviation_mT": {"whole": {"r²SCAN": 18.5, "LAK": 14.0, "HSE06": 16.3}, "without_the_nucleus_that_adds_most": {"r²SCAN": 14.4, "LAK": 10.8, "HSE06": 12.6}}, "run_times": ["r²SCAN single point with spin, and hyperfine couplings, in VASP (161 atoms): 1,740 s on 16 vCPUs (Intel Xeon).", "LAK single point with spin, and hyperfine couplings, in VASP (161 atoms): 2,070 s on 16 vCPUs (AMD EPYC).", "HSE06 single point with spin, and hyperfine couplings, in VASP (161 atoms): 3,059 s on 32 vCPUs (AMD EPYC)."]}